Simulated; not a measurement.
{"formula": "CoGaSn", "space_group": "F-43m", "property": "orbital make-up of the electronic states", "method": {"name": "r²SCAN, with Löwdin's projections of the states", "program": "our DFT code", "known_error": "In our tests on 61 crystals, our DFT code and VASP agreed within 0.05 eV on a centre and 1 point on a share nine times in ten, but another choice of orbitals often changes a share by 10 to 60% of itself, and typically moves a centre by 0.1 eV, or by 0.3 for an early metal's d and 0.7 for a metal's p."}, "notes": ["Our DFT code projects the states on free atoms' orbitals, made orthogonal by Löwdin's method, and our own script averages over energy, so counts and shares are approximate.", "A shell's centre is the mean energy of the middle 80% of its filled states, over all its element's atoms, and its marks are the means around their 10% and 90% points. Its count includes its share of the bonds, so a formally empty shell has one too.", "Energies are from the Fermi level, and states are counted down to −12 eV, or −17 for Ga 4s, Ga 4p, Sn 5s and Sn 5p. A shell may have gaps between its marks, so its centre is a mean and needn't be a level. Weight in a distant band can pull a mark far out, and the centre too.", "Densities of states are of both spins, and are converged to about 5%, except beside narrow peaks and in dips. Those at the Fermi level are averaged over about 0.1 eV, so beside a steep edge they take in its tail.", "The rest of the states lies in shells that aren't named, such as most elements' outer s, or in no orbital, as between the atoms. Most metals' empty p shells aren't projected on, so their neighbours' counts and shares take in part of that weight.", "These states are calculated without spin–orbit coupling, which would split Sn 5p.", "The remaining notes are on the crystal's structure and ground state.", "r²SCAN puts the magnetic metals Cr, Fe and Co too low in energy beside many of their compounds, so one that has been made can seem unstable, most of all where that element is among its competing phases. r²SCAN puts grey tin, the reference for Sn, about 0.1 eV per atom too far below white tin, the metal (against the real difference in Mehl et al., arXiv:2010.07168). So a metal's formation energy can be about 0.1 eV too high for each Sn atom, as our fit to measured intermetallics also finds, with a wide scatter. That changes its energy above the hull only where elemental Sn is a competing phase."], "values": {"filled_shells": {"Co 3d": {"electrons_per_atom": 8.1, "centre_eV": -1.37, "lower_mark_eV": -3.0, "upper_mark_eV": -0.5}, "Ga 4s": {"electrons_per_atom": 1.2, "centre_eV": -6.54, "lower_mark_eV": -10.0, "upper_mark_eV": -2.7}, "Ga 4p": {"electrons_per_atom": 2.1, "centre_eV": -3.87, "lower_mark_eV": -9.0, "upper_mark_eV": -0.8}, "Sn 5s": {"electrons_per_atom": 1.3, "centre_eV": -7.75, "lower_mark_eV": -10.4, "upper_mark_eV": -3.8}, "Sn 5p": {"electrons_per_atom": 2.5, "centre_eV": -3.68, "lower_mark_eV": -7.8, "upper_mark_eV": -1.0}}, "states_at_the_fermi_level_per_eV_per_atom": 0.64, "mean_states_per_eV_per_atom_in_ranges_from_the_fermi_level": {"−1.5 to 0 eV": 1.42, "−0.3 to 0 eV": 0.76, "0 to 0.3 eV": 0.56, "0 to 1.5 eV": 0.37}, "shares_at_the_fermi_level_percent": {"Co 3d": 56, "Sn 5p": 18, "Ga 4p": 17, "Ga 4s": 2, "Sn 5s": 2, "the rest": 5}, "states_at_the_fermi_level_per_eV_per_atom_of_its_element": {"Co 3d": 1.08, "Ga 4s": 0.041, "Ga 4p": 0.32, "Sn 5s": 0.033, "Sn 5p": 0.34}}, "structure": {"cell": {"a": 5.877}, "sites": [["Co", "4a", 0, 0, 0], ["Ga", "4c", 0.25, 0.25, 0.25], ["Sn", "4d", 0.75, 0.75, 0.75]], "relaxed_in": "r²SCAN", "starting_structure": "a calculated one from the Open Quantum Materials Database"}, "ground_state": {"method": "r²SCAN", "program": "our DFT code", "energy_above_hull_meV_per_atom": 127, "magnetic_order": "none"}, "notes_on_the_results": {"notes": ["Within 1.5 eV of the Fermi level the density of states, per eV and atom and averaged over about 0.1 eV, is highest (3.83) at −1.05 eV. It stays above half of that from −1.23 to −0.93 eV. Within 1.5 eV of the Fermi level it is lowest (0.18) at +1.25 eV."]}, "run_times": {"this_property": ["Our DFT code, r²SCAN single point with density of states (3 atoms, 11×11×11 k-mesh, 19×19×19 k-mesh for the density of states): 13 s on 4 vCPUs (AMD EPYC)."]}}